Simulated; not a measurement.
{"formula": "BaAuZn2Ga", "space_group": "Imm2", "property": "orbital make-up of the electronic states", "method": {"name": "r²SCAN, with Löwdin's projections of the states", "program": "our DFT code", "known_error": "In our tests on 61 crystals, our DFT code and VASP agreed within 0.05 eV on a centre and 1 point on a share nine times in ten, but another choice of orbitals often changes a share by 10 to 60% of itself, and typically moves a centre by 0.1 eV, or by 0.3 for an early metal's d and 0.7 for a metal's p."}, "notes": ["Our DFT code projects the states on free atoms' orbitals, made orthogonal by Löwdin's method, and our own script averages over energy, so counts and shares are approximate.", "A shell's centre is the mean energy of the middle 80% of its filled states, over all its element's atoms, and its marks are the means around their 10% and 90% points. Its count includes its share of the bonds, so a formally empty shell has one too.", "In our tests against measurement (in arXiv:1505.05245 and arXiv:2007.11150), r²SCAN put the d states of Zn and Cd 1.6 to 3.2 eV too high.", "Energies are from the Fermi level, and states are counted down to −12 eV, or −17 for Ba 5p, Zn 3d, Ga 4s and Ga 4p. A shell may have gaps between its marks, so its centre is a mean and needn't be a level. Weight in a distant band can pull a mark far out, and the centre too.", "Densities of states are of both spins, and are converged to about 5%, except beside narrow peaks and in dips. Those at the Fermi level are averaged over about 0.1 eV, so beside a steep edge they take in its tail.", "The rest of the states lies in shells that aren't named, such as most elements' outer s, or in no orbital, as between the atoms. Most metals' empty p shells aren't projected on, so their neighbours' counts and shares take in part of that weight.", "The empty d shell of Ba is projected on for the shares, and not for the counts.", "The d shell of Ba is wide enough to take in part of the neighbours' states, so its weight at the Fermi level can be too high.", "These states are calculated without spin–orbit coupling, which would split Au 5d and Ba 5p."], "values": {"filled_shells": {"Ba 5p": {"electrons_per_atom": 6.0, "centre_eV": -13.59, "lower_mark_eV": -13.7, "upper_mark_eV": -13.0}, "Au 5d": {"electrons_per_atom": 9.7, "centre_eV": -4.8, "lower_mark_eV": -5.8, "upper_mark_eV": -3.7}, "Zn 3d": {"electrons_per_atom": 10.0, "centre_eV": -7.38, "lower_mark_eV": -7.7, "upper_mark_eV": -7.0}, "Ga 4s": {"electrons_per_atom": 1.6, "centre_eV": -6.18, "lower_mark_eV": -8.3, "upper_mark_eV": -1.8}, "Ga 4p": {"electrons_per_atom": 3.1, "centre_eV": -2.36, "lower_mark_eV": -6.4, "upper_mark_eV": -0.3}}, "states_at_the_fermi_level_per_eV_per_atom": 0.43, "mean_states_per_eV_per_atom_in_ranges_from_the_fermi_level": {"−1.5 to 0 eV": 0.43, "−0.3 to 0 eV": 0.51, "0 to 0.3 eV": 0.47, "0 to 1.5 eV": 0.43}, "shares_at_the_fermi_level_percent": {"Ba 5d": 33, "Ga 4p": 32, "Au 5d": 4, "Ga 4s": 2, "Zn 3d": 1, "the rest": 28}, "states_at_the_fermi_level_per_eV_per_atom_of_its_element": {"Ba 5d": 0.71, "Au 5d": 0.086, "Zn 3d": 0.009, "Ga 4s": 0.049, "Ga 4p": 0.68}}, "structure": {"cell": {"a": 4.677, "b": 4.718, "c": 10.167}, "sites": [["Ba", "2a", 0, 0, 0], ["Au", "2b", 0, 0.5, 0.2544], ["Zn", "2a", 0, 0, 0.63], ["Zn", "2b", 0, 0.5, 0.7519], ["Ga", "2a", 0, 0, 0.3692]], "relaxed_in": "r²SCAN", "starting_structure": "a calculated one from the Alexandria database"}, "ground_state": {"method": "r²SCAN", "program": "our DFT code", "energy_above_hull_meV_per_atom": 81, "magnetic_order": "none"}, "notes_on_the_results": {"notes": ["Within 1.5 eV of the Fermi level the density of states, per eV and atom and averaged over about 0.1 eV, is highest (0.60) at −0.30 eV. Within 1.5 eV of the Fermi level it is lowest (0.30) at the lower end of that range."]}, "run_times": {"this_property": ["Our DFT code, r²SCAN single point with density of states, 2 runs (5 atoms, 9×9×9 k-mesh, 16×16×16 k-mesh for the density of states): 45 to 56 s each on 16 vCPUs (Intel Xeon).", "Of these, the runs added for the analysis of the shells (methods run: r²SCAN) used 15 vCPU-minutes.", "Of these, the runs added for the analysis of the Fermi level (methods run: r²SCAN) used 12 vCPU-minutes.", "A calculation may also rest on runs that weren't added for it."]}}